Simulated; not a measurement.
{"formula": "Ba4Hg3Tl", "space_group": "I4/mmm", "property": "plasma frequency and Fermi velocity", "method": {"name": "r²SCAN", "program": "The DFT code and BoltzTraP2 26.3.1", "known_error": "In our tests on 28 metals, its plasma frequencies missed the measured ones by 13% in the median and were mostly too high, most of all in the magnets Fe and FeSn, at 1.7 and 2.6 times the measured."}, "notes": ["BoltzTraP2 interpolated the bands from 1183 irreducible k-points. The sums over the Fermi surface are at 300 K, without spin–orbit coupling. The plasma frequency is Drude's, unscreened. All electrons are taken to have one mean free path λ, which isn't calculated. Correlations that make electrons heavier are left out."], "values": {"plasma_frequency_eV": 3.85, "rms_fermi_velocity_1e5_m_per_s": 5.72, "resistivity_times_mean_free_path_1e-16_ohm_m2": 20.1, "lowest_plasma_frequency_eV": 3.84, "highest_plasma_frequency_eV": 3.88, "resistivity_times_mean_free_path_along_best_axis_1e-16_ohm_m2": 19.9, "resistivity_times_mean_free_path_along_worst_axis_1e-16_ohm_m2": 20.5}, "structure": {"cell": {"a": 5.93, "c": 16.735}, "sites": [["Ba", "8g", 0, 0.5, 0.1262], ["Hg", "2a", 0, 0, 0], ["Hg", "4e", 0, 0, 0.2509], ["Tl", "2b", 0, 0, 0.5]], "relaxed_in": "r²SCAN", "starting_structure": "a calculated one from the Alexandria database"}, "ground_state": {"method": "r²SCAN", "program": "dft", "energy_above_hull_meV_per_atom": 1, "magnetic_order": "none"}, "notes_on_the_results": {"notes": ["The plasma frequency is 3.84 eV in the ab plane and 3.88 along c, with a root mean square of 3.85. On their own k-mesh, these sums have 0.64 states per eV and atom at the Fermi level.", "The resistivity times λ is 19.9 × 10⁻¹⁶ Ω m² in the ab plane and 20.5 along c, with a harmonic mean of 20.1."]}, "run_times": {"this_property": ["r²SCAN single point with band energies (8 atoms, 147 k-points, bands at 30 k-points): 22 s on 4 vCPUs (Intel Xeon).", "r²SCAN single point with band energies, 8 runs (8 atoms, 147 k-points): from 17 s (bands at 87 k-points) to 63 s (bands at 1,183 k-points) on 16 vCPUs (Intel Xeon), summing to 4.4 min.", "BoltzTraP2, band interpolation and Boltzmann transport, 5 runs (8 atoms, 6 bands): from 4 s (30 irreducible k-points) to 17 s (1,183 irreducible k-points) on 4 vCPUs (AMD EPYC), summing to 42 s.", "Together these used 74 vCPU-minutes."]}}